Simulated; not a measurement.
{"formula": "CaRh4Bi12", "space_group": "Im-3", "property": "optical response and colour of a metal", "method": {"name": "r²SCAN+rVV10", "program": "dft", "known_error": "In our tests on 21 metals, its reflectance near 633 nm missed the measured one by 4 percentage points in the median, but by 19 to 28 in copper, TiN and AuAl₂, and in an earlier test by 38 in VN."}, "notes": ["The spectrum is that of independent particles, without local fields or spin–orbit coupling. The free electrons' damping isn't calculated, but taken as 0.1 eV. The transitions between bands are smeared by 0.1 eV, and their lifetimes, which would smooth peaks and dips, are left out.", "A reflectance is a flat surface's at normal incidence, and the colour is that of its mirror reflection in daylight. They and ε are means over polarisations. The film is free-standing and has that mean ε, and the sunlight is AM1.5G. The sphere is far smaller than the wavelength, and a value for a range is a mean over photon energy. The dip is the lowest clear local minimum from 390 to 750 nm, and its place is only rough.", "The lowest plasmon is taken as the first energy at which ε₁ rises through zero with an ε₂ under 2, or under 5 if that zero is sharp. The strongest peak of energy loss can lie far higher. Over 8 eV ε₁ often grazes zero, so the plasmon can be many eV wide, and another zero could have counted. Its energy hasn't been tested against measurement."], "values": {"unscreened_plasma_energy_of_free_electrons_eV": 2.32, "lowest_plasmon_eV": 14.56, "interband_onset_eV": null, "reflectance_percent": {"450 nm": 60, "550 nm": 62, "633 nm": 61, "650 nm": 61}, "permittivity_at_633_nm": {"ε1": -0.92, "ε2": 32}, "dip_in_reflectance": {"wavelength_nm": 400, "reflectance_percent": 54}, "interband_ε2": {"0.5 eV": 46, "0.75 eV": 33, "1 eV": 43, "1.25 eV": 41, "1.5 eV": 40, "2 eV": 30, "3 eV": 15, "5 eV": 6.2}, "plasmonic_quality_−ε1/ε2_at_633_nm": 0.03, "colour_CIELAB": {"L*": 83, "a*": -2, "b*": 1, "C*": 2}, "sunlight_absorbed_by_an_opaque_piece_percent": 39, "daylight_through_a_10_nm_film_percent": 15, "absorption_of_a_small_sphere_in_water_um2_per_um3": {"400 to 700 nm": 12, "700 to 1350 nm": 3.3}, "mean_interband_ε2_from_800_to_2500_nm": 40}, "structure": {"cell": {"a": 9.72}, "sites": [["Ca", "2a", 0, 0, 0], ["Rh", "8c", 0.25, 0.25, 0.25], ["Bi", "24g", 0, 0.1585, 0.3346]], "relaxed_in": "r²SCAN+rVV10", "starting_structure": "a calculated one from the Alexandria database"}, "ground_state": {"method": "r²SCAN+rVV10", "program": "dft", "energy_above_hull_meV_per_atom": 12, "magnetic_order": "none"}, "notes_on_the_results": {"notes": ["The mean ε₁ first rises through zero at 0.40 eV, but with an ε₂ of 56 that is too damped to count as a plasmon. The lowest zero that is sharp, or has little loss, is the plasmon at 14.56 eV.", "Up to 8 eV, the mean ε₂ of the transitions between bands has a local peak of 45 at 1.4 eV. It is already over 1 at 0.3 eV, the lowest energy that is looked at, so no onset is given. A clear window, in which it stays under 1 just above the plasmon, is looked for only where the plasmon lies under 5 eV.", "The absorption of a small sphere of it in water has no strong, clear peak between 0.5 and 5 eV, but rises to 84 μm² per μm³ by 5 eV. The sphere's plasmon needs ε₁ near −3.5 and a small ε₂."]}, "run_times": {"this_property": ["r²SCAN+rVV10 single point with independent-particle optics (17 atoms, 5×5×5 k-mesh, 281 bands, k·p interpolation between the k-points): 2.0 min on 4 vCPUs (AMD EPYC)."]}}